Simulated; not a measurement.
{"formula": "MnZrO3", "space_group": "P6_3cm", "property": "orbital make-up of the electronic states", "method": {"name": "r²SCAN+U (U = 1.7 eV on Mn), with Löwdin's projections of the states", "program": "our DFT code", "known_error": "In our tests on eleven compounds of Cr to Ni, VASP's U, which acts on other orbitals than our DFT code's, gave the d states 1 to 9 points more of the valence edge, in one made the lowest empty state another band's, and moved the d states' centre up by up to 0.4 eV and the anion's p down by up to 0.6 in the five where those were compared, while another choice of orbitals often changes a share by 10 to 60% of itself."}, "notes": ["Our DFT code projects the states on free atoms' orbitals, made orthogonal by Löwdin's method, and our own script averages over energy, so counts and shares are approximate.", "A shell's centre is the mean energy of the middle 80% of its filled states, over all its element's atoms, and its marks are the means around their 10% and 90% points. Its count includes its share of the bonds, so a formally empty shell has one too.", "What a shell has below the lowest energy that is counted, as in the 2s bands of N, O and F, is left out, so its count can be short.", "Energies are from the valence-band top, and states are counted down to −12 eV. A shell may have gaps between its marks, so its centre is a mean and needn't be a level. Weight in a distant band can pull a mark far out, and the centre too.", "The U lowers the filled states of the shell that it acts on and raises the empty ones, so these figures depend on its size.", "The shares of the highest filled and the lowest empty state are means over any states that are degenerate with them. Those within 0.3 eV can differ, since a flatter band nearby can outweigh that state.", "The rest of the states lies in shells that aren't named, such as most elements' outer s, or in no orbital, as between the atoms. Most metals' empty p shells aren't projected on, so their neighbours' counts and shares take in part of that weight.", "The remaining notes are on the crystal's structure and ground state.", "In our tests on oxides of divalent Mn or Ni, the gap in r²SCAN with a U was mostly too narrow, by up to 1.8 eV.", "r²SCAN+U can choose the wrong magnetic order, or give one to a crystal that really has none."], "caution": "The crystal's structure or ground state is in some doubt; see the notes after the results.", "values": {"filled_shells": {"Mn 3d": {"electrons_per_atom": 5.2, "centre_eV": -2.54, "lower_mark_eV": -5.2, "upper_mark_eV": -0.5}, "Zr 4d": {"electrons_per_atom": 1.7, "centre_eV": -4.93, "lower_mark_eV": -6.1, "upper_mark_eV": -2.6}, "O 2p": {"electrons_per_atom": 5.0, "centre_eV": -4.02, "lower_mark_eV": -5.8, "upper_mark_eV": -1.9}}, "shares_within_0.3_eV_of_the_valence_band_top_percent": {"Mn 3d": 51, "O 2p": 42, "Zr 4d": 3, "the rest": 4}, "shares_within_0.3_eV_of_the_conduction_band_bottom_percent": {"Zr 4d": 84, "O 2p": 10, "Mn 3d": 3, "the rest": 4}, "shares_of_the_highest_filled_state_percent": {"O 2p": 48, "Mn 3d": 48, "Zr 4d": 1, "the rest": 3}, "shares_of_the_lowest_empty_state_percent": {"Zr 4d": 87, "O 2p": 7, "Mn 3d": 5, "the rest": 2}, "other_spins_edge_below_the_valence_band_top_eV": 0.14, "other_spins_edge_above_the_conduction_band_bottom_eV": 0.05, "top_and_bottom_have_opposite_spins": true}, "structure": {"cell": {"a": 5.915, "c": 12.103}, "sites": [["Mn", "6c", 0.3364, 0, 0], ["Zr", "2a", 0, 0, 0.2163], ["Zr", "4b", "1/3", "2/3", 0.2742], ["O", "2a", 0, 0, 0.0451], ["O", "4b", "1/3", "2/3", 0.4492], ["O", "6c", 0.2926, 0, 0.8168], ["O", "6c", 0.3749, 0, 0.1764]], "relaxed_in": "r²SCAN+U (U = 1.7 eV on Mn)", "starting_structure": "a calculated one from the Alexandria database"}, "ground_state": {"method": "r²SCAN+U", "program": "our DFT code", "energy_above_hull_meV_per_atom": 10, "magnetic_order": "ferrimagnetic", "kind_of_order_is_decided_in_this_method": false}, "notes_on_the_results": {"notes": ["The remaining notes are on the crystal's structure and ground state.", "The magnetic order is undecided, since the lowest states are too close to rank with confidence.", "The gap depends on the order: in r²SCAN+U and on the same k-points, another state, with opposed spins and no net moment, has a gap that is 0.08 eV wider.", "A non-collinear magnetic order, of which none was calculated, is likely to be lower."]}, "run_times": {"this_property": ["Our DFT code, r²SCAN+U single point with density of states (30 atoms, 75 k-points, 605-point k-mesh for the density of states, spin-polarised): 5.6 min on 16 vCPUs (Intel Xeon)."]}}